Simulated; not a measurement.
{"fragment": "CH2OH", "formula": "CH3O", "covered_by": "F*, 14 in the cell, or 13.6 a nm²", "face": "Ir(111)", "about": "Part of a network of reactions for the thermal atomic layer deposition of Ir on itself. The slab was cut from the crystal at rev-vdW-DF2's lattice (a = 3.859 Å), and is 11.1 Å thick, with its lowest 67% of atoms held. In rev-vdW-DF2's tests of this slab with Cl, CO and an adatom, a finer k-mesh than the energies' moved an energy of adsorption by up to 0.02 eV (1.0%), a wider cell (where the site was the same) by 0.05 eV (2.3%), and more held layers by 0.06 eV (2.9%), where the percentages are of those energies' mean size.", "method": "Plane-wave PAW DFT in our DFT code. rev-vdW-DF2 made the structures and vibrations, from starts that learned potentials proposed, and r²SCAN+rVV10, optB88-vdW and RPBE are single points on those structures. optB88-vdW is close kin to rev-vdW-DF2, so their agreement shows little. RPBE has no dispersion, so it binds large fragments too weakly, to the slab and to each other. A star marks what is adsorbed. Energies are electronic, with no zero-point energy unless they say so. PET-MAD ran with D3 dispersion. The slab is Ir96, with its lowest 64 atoms held, in a cell of 1.03 nm² by 27.5 Å, with a dipole correction. Its k-mesh is 2×2 shifted for structures and 3×3 shifted for energies, which are extrapolated from a Gaussian smearing of 0.2 eV. Each energy had a search for lower electronic states. rev-vdW-DF2's also tested for a magnet, and the other methods have spin only where it found one. In a bond or a structure the slab's atoms are marked (s) and the layer's (l), and z is from the slab's highest atom under the layer alone. Atoms count as bonded within 1.22 times the sum of their covalent radii plus 0.1 Å, and hollows of different stacking aren't told apart. Wavenumbers are with the slab held still, so by the reduced mass the stretch of a bond to one of its atoms is too low, by up to about half where that atom is much the lighter. The layer is held still too, so the stretch of a heavy atom's bond to one of its light atoms can be several times too low. The layer's copies are spectators, and whatever the equation names is added to them. Every structure has that same count, which stay whole on the slab but are arranged anew, and its energy is taken against the layer alone, as its own search arranged it, which needn't be the lowest way. What is added can squeeze the spectators into the rest of a small cell, which can cost more than on a wide face at this coverage. Only a metal atom that is added, bare or in a complex, may bond to spectators, and not if one of its ligands is their like. Any other bond to one counts as another species, and so as another step. Whether such a layer would form, or last at a process's temperature, isn't tested here.", "the_layer_alone_in_rev-vdW-DF2": {"copies_by_their_bonds": {"F to 1 Ir": 14}}, "known_errors": ["Against 9 binding energies of H, O and small molecules on Ru, Rh and Ir, derived from measurements, the mean absolute error was 0.33 eV (29% of the mean size) in rev-vdW-DF2, 0.49 (43%) in r²SCAN+rVV10, 0.33 (29%) in optB88-vdW and 0.29 (25%) in RPBE. In rev-vdW-DF2, all of them were too strong. RPBE's error is mostly that of NH₃ and two alkanes, which it binds too weakly or not at all. In rev-vdW-DF2, 7 differences between them of over 0.2 eV (0.61 on average) were 25% off, and 100% had the right sign. So rev-vdW-DF2 missed our pass mark (0.2 eV and 25%, with differences under 50% off and 85% right in sign). Trends between faces are barely tested. No measured case had a halogen, a precursor or a large ligand, or was on Mo or a compound.", "That check is of clean faces. Among spectators only two values were checked, water's binding among O on Ru and CO's barrier to burning among O on Rh (with 0.44 of a layer, against the measured 0.5), and the mean absolute error was 0.18 eV (20% of the mean size) in rev-vdW-DF2, 0.33 (37%) in r²SCAN+rVV10, 0.18 (21%) in optB88-vdW and 0.27 (30%) in RPBE. These are too few for a pass.", "A lower arrangement may exist. A fragment that is no step's reactant has seldom had such a start.", "Of 161 random states and tops on covered faces, a search twice as long from another seed found one lower by over 0.1 eV for 29 (18%), by 1.12 eV at most, and only a higher one for 25. It found one for 1 of the 2 that had none.", "In 14 random cases with no spin in the narrower cells, VASP's r²SCAN+rVV10 gave the saddles' heights over their two ends within 0.008 eV of this program's on average (1.0% of their mean size), and 0.04 eV at worst."], "search": "The learned potential PET-MAD relaxed 72 starts, and then 32 changes to the lowest. Some were set aside, as it bonded to a spectator (36 starts); a spectator rose out of contact with the slab (1 start). Another learned potential relaxed the lowest again. DFT relaxed 1 of the proposed structures.", "reaction": "CH4(g) + H2O(g) → CH2OH* + 1.5 H2(g)", "its_energy_eV": {"covered": {"rev-vdW-DF2": -0.34, "r²SCAN+rVV10": -0.55, "optB88-vdW": -0.37, "RPBE": 1.01, "range": "1.56 eV, 275% of their mean size (0.21 eV without RPBE)", "signs": "differ, but only by RPBE's"}, "clean": {"rev-vdW-DF2": 0.74, "r²SCAN+rVV10": 0.68, "optB88-vdW": 0.73, "RPBE": 1.61}}, "rise_from_the_clean_face_eV": {"rev-vdW-DF2": -1.09, "r²SCAN+rVV10": -1.23, "optB88-vdW": -1.1, "RPBE": -0.6, "range": "0.63 eV, 63% of their mean size (0.14 eV without RPBE)", "signs": "agree"}, "in_rev-vdW-DF2": {"bonded": "C to 1 Ir; O to 1 Ir", "bonded_on_the_clean_face": "C to 1 Ir; O to 1 Ir", "bonds_to_the_slab_Å": {"C1–Ir(s)": [2.1], "O4–Ir(s)": [2.15]}, "own_bonds_Å": {"C1–H2": 1.09, "C1–H3": 1.1, "C1–O4": 1.47, "O4–H5": 1.0}, "bader_charge_e": 0.24, "bader_charges_e": {"C1": 0.24, "H2": 0.17, "H3": 0.15, "O4": -0.95, "H5": 0.64}, "work_function_eV": {"the_layer_alone": 8.56, "with_it": 7.92}, "wavenumbers_cm-1": "214 250 363 370 549 715 800 822 1085 1155 1248 1370 2978 3080 3282", "to_the_nearest_spectators_Å": ["H5–F(l) 1.85", "H2–F(l) 2.02", "H5–F(l) 2.17"], "structure_Å": "C1 0.00 0.00 2.04; H2 0.67 -0.75 2.47; H3 -0.98 0.07 2.53; O4 0.68 1.30 2.06; H5 0.02 1.98 2.36; Ir(s) -0.28 -0.49 0.02; Ir(s) 1.05 1.80 0.00; F(l) -1.77 1.96 1.90; F(l) 2.60 -0.57 1.87; F(l) -0.25 4.09 1.90"}, "run_times": ["a search for a fragment's layers with the learned potential PET-MAD (118 atoms): 2,085 s on 16 vCPUs (AMD EPYC).", "anneals by molecular dynamics, and relaxations with a learned potential, and not DFT (110 atoms): 94 s on one shared H100.", "relaxations with a learned potential, and not DFT, 2 runs (110 to 115 atoms): 1 s each on one shared H100.", "rev-vdW-DF2 relaxation of a slab in our DFT code, 5 runs (110 to 115 atoms): 66 to 454 s each on 16 vCPUs (AMD EPYC, Intel Xeon).", "rev-vdW-DF2 single point on a slab in our DFT code, with a search for lower electronic states, 3 runs (110 to 115 atoms): 64 to 2,026 s each on 16 vCPUs (AMD EPYC, Intel Xeon).", "a search for a fragment's poses with the learned potential PET-MAD (101 atoms): 215 s on 16 vCPUs (AMD EPYC).", "a search for a fragment's poses among spectators with the learned potential PET-MAD (115 atoms): 850 s on 16 vCPUs (Intel Xeon).", "r²SCAN+rVV10 single point on a slab in our DFT code, with a search for lower electronic states, 2 runs (110 to 115 atoms): 309 to 677 s each on 16 vCPUs (AMD EPYC, Intel Xeon).", "optB88-vdW single point on a slab in our DFT code, with a search for lower electronic states, 2 runs (110 to 115 atoms): 61 to 144 s each on 16 vCPUs (AMD EPYC).", "RPBE single point on a slab in our DFT code, with a search for lower electronic states, 2 runs (110 to 115 atoms): 54 to 103 s each on 16 vCPUs (AMD EPYC, Intel Xeon).", "rev-vdW-DF2 force constants of an adsorbate by finite differences in our DFT code (115 atoms): 1,674 s on 16 vCPUs (Intel Xeon)."]}